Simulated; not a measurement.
{"formula": "Ge", "space_group": "P4_32_12", "property": "spin–orbit splittings at the band edges", "method": {"name": "r²SCAN with spin–orbit coupling", "program": "dft", "known_error": "In our tests on 11 semiconductors with no atom heavier than tellurium, r²SCAN's split-off energies were typically 5% under the measured ones (in Carrier and Wei, arXiv:cond-mat/0403409), while its gaps are usually too narrow, and its spin splittings have had only one test against measurement (Sakano et al., arXiv:1205.3005)."}, "notes": ["The bands, and so the gap, were made self-consistent with spin–orbit coupling, with no atom moved.", "Coordinates of k are in the reciprocal axes of the conventional cell.", "The remaining notes are on the crystal's structure and ground state.", "The measured crystal that matches it was made under high pressure, and may be only metastable at normal pressure.", "A real form can lie above another if it is made at high pressure or temperature. DFT can also misrank two forms, as r²SCAN puts rutile above anatase, and hcp Co above bcc."], "caution": "The crystal's structure or ground state is in some doubt; see the notes after the results.", "structure": {"cell": {"a": 5.948, "c": 7.09}, "sites": [["Ge", "4a", 0.0846, 0.0846, 0], ["Ge", "8b", 0.1272, 0.6692, 0.9944]], "relaxed_in": "r²SCAN", "starting_structure": "a measured one from the Crystallography Open Database"}, "values": {"r²SCAN_gap_without_the_coupling_eV": 0.72, "r²SCAN_gap_with_the_coupling_eV": 0.7, "valence_top_at": "near k = (0.34, 0.34, 0)", "conduction_bottom_at": "near k = (0.35, 0.35, 0.01)", "valence_spin_splitting_meV": 15, "conduction_spin_splitting_meV": 2}, "ground_state": {"method": "r²SCAN", "program": "dft", "energy_above_hull_meV_per_atom": 177, "magnetic_order": "none"}, "notes_on_the_results": {"notes": ["Without the coupling, neither edge is a threefold level that lies clear of the other bands, so no split-off energy is given.", "Spins at the valence edge: the band's two branches lie 15 meV apart. The edge is a valley away from the k-points at which time reversal makes them meet, so it has no linear coefficient.", "Spins at the conduction edge: the band's two branches lie 2.2 meV apart. The edge is a valley away from the k-points at which time reversal makes them meet, so it has no linear coefficient. Of such points the band comes nearest to the edge at Z, 391 meV higher, near which its branches part by 2αk, with α of 0.71 eV Å along [0 0 1] and next to nothing across it.", "The remaining notes are on the crystal's structure and ground state.", "Another structure of this formula, a measured one (COD 9011999) in space group Fd-3m, lies 176 meV per atom below the crystal.", "At its size, the gap in r²SCAN is typically 20 to 40% too narrow, by our tests, and can be under half the real one."]}, "run_times": {"this_property": ["r²SCAN+SOC single point with band energies (12 atoms, 64 k-points, with a search for the band edges over many further k-points): 97 s on 16 vCPUs (AMD EPYC)."]}}